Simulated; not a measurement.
{"series": "Permittivity and gap: rutile TiO₂ with 1 M for Ti and 1 P for Ti in 8 formula units, in the lowest arrangement found, stress-free", "what_changes": "M", "about": "These values are gathered from the members' own records, and the series may have further members that aren't given here. A pair of members is compared in the methods that have both. The methods disagree on it if two put it in opposite orders, each by more than any stated margin, and it's otherwise too close to tell if one is within that margin. Signs are counted likewise. A percentage is null where the mean size is within the margin. Agreement between methods doesn't show that they're right.", "quantities": [{"quantity": "1000 over the mean static permittivity", "methods_and_checks": ["DFT in VASP at 0 K, in small ordered cells, from structures that the learned potential PET-MAD proposed. Each functional has its own relaxations. A ferroelectric cell's permittivity is that of one frozen domain. So a dopant or strain that makes it more polar can lower it here, and yet raise it at room temperature, by bringing the Curie point nearer. No such permittivity has a check against measurements. Of the checks against measurements that bear on such cells, r²SCAN+rVV10 passed 1 and missed 3, as the members' records say. It missed the check of changes with doping and alloying. A doped cell is one arrangement in one shape of cell, either of which can decide the sign of a change. Undoped rutile TiO₂ is much too soft here. Its permittivity in r²SCAN+rVV10 is about 270 along a and 440 along c, against a measured 90 and 167 at room temperature, and 115 and 251 at 4 K (Samara and Peercy). So it probably turns polar too readily with strain or dopants. In PBEsol even the stress-free crystal distorts, by its vibration at (½, ½, ¼), which the real one doesn't."], "agreement": {"margin": 0.5, "all methods": {"on_each_pair's_order": {"agree": 12, "disagree": 0, "too_close_to_tell": 3}}, "LDA against r²SCAN+rVV10": {"on_each_pair's_order": {"agree": 12, "disagree": 0, "too_close_to_tell": 3}, "mean_difference": 0.817, "mean_absolute_difference_as_percent_of_the_mean_size": 5.7}}}, {"quantity": "the permittivity between fields of ±1 MV/cm along the most polarisable axis", "methods_and_checks": ["DFT in VASP at 0 K, in small ordered cells, from structures that the learned potential PET-MAD proposed. Each functional has its own relaxations. Of the checks against measurements that bear on such cells, r²SCAN+rVV10 passed none and missed 1, as the members' records say. A doped cell is one arrangement in one shape of cell, either of which can decide the sign of a change."], "agreement": {"margin": 3.1, "all methods": {"on_each_pair's_order": {"agree": 14, "disagree": 0, "too_close_to_tell": 1}}, "LDA against r²SCAN+rVV10": {"on_each_pair's_order": {"agree": 14, "disagree": 0, "too_close_to_tell": 1}, "mean_difference": -9.32, "mean_absolute_difference_as_percent_of_the_mean_size": 13.4}}}, {"quantity": "the gap, in eV", "methods_and_checks": ["DFT in VASP at 0 K, in small ordered cells, from structures that the learned potential PET-MAD proposed. Each functional has its own relaxations, but for the hybrids and any G₀W₀, which are on the r²SCAN+rVV10 structures. Of the checks against measurements that bear on such cells, HSE06 passed 1 and missed none, as the members' records say. A doped cell is one arrangement in one shape of cell, either of which can decide the sign of a change."], "agreement": {"margin": 0.02, "all methods": {"on_each_pair's_order": {"agree": 13, "disagree": 0, "too_close_to_tell": 2}}, "LDA against r²SCAN+rVV10": {"on_each_pair's_order": {"agree": 13, "disagree": 0, "too_close_to_tell": 2}, "mean_difference": -0.413, "mean_absolute_difference_as_percent_of_the_mean_size": 15.5}, "HSE06 against r²SCAN+rVV10": {"on_each_pair's_order": {"agree": 14, "disagree": 0, "too_close_to_tell": 1}, "mean_difference": 1.22, "mean_absolute_difference_as_percent_of_the_mean_size": 45.7}, "dielectric-dependent hybrid against r²SCAN+rVV10": {"on_each_pair's_order": {"agree": 14, "disagree": 0, "too_close_to_tell": 1}, "mean_difference": 1.16, "mean_absolute_difference_as_percent_of_the_mean_size": 43.3}}}]}